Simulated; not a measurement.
{"formula": "Ba2SrGa2", "space_group": "P-3m1", "property": "optical response and colour of a metal", "method": {"name": "r²SCAN", "program": "dft", "known_error": "In our tests on 21 metals, its reflectance near 633 nm missed the measured one by 4 percentage points in the median, but by 19 to 28 in copper, TiN and AuAl₂, and in an earlier test by 38 in VN."}, "notes": ["The spectrum is that of independent particles, without local fields or spin–orbit coupling. The free electrons' damping isn't calculated, but taken as 0.1 eV. The transitions between bands are smeared by 0.1 eV, and their lifetimes, which would smooth peaks and dips, are left out.", "A reflectance is a flat surface's at normal incidence, and the colour is that of its mirror reflection in daylight. They and ε are means over polarisations. The film is free-standing and has that mean ε, and the sunlight is AM1.5G. The sphere is far smaller than the wavelength, and a value for a range is a mean over photon energy.", "These are the figures of the magnetic order that is given, and can change much with that order. The plasma energy and colour can be far off if the moments are false."], "caution": "Some of these results are doubtful; see the notes after them.", "values": {"unscreened_plasma_energy_of_free_electrons_eV": null, "polarisation_of_plasmon_and_onset": "none, as they are those of the mean ε", "lowest_plasmon_eV": null, "interband_onset_eV": null, "reflectance_percent": {"450 nm": 55, "550 nm": 58, "633 nm": 58, "650 nm": 60}, "permittivity_at_633_nm": {"ε1": -6.1, "ε2": 13}, "interband_ε2": {"0.5 eV": 70, "0.75 eV": 28, "1 eV": 24, "1.25 eV": 26, "1.5 eV": 24, "2 eV": 13, "3 eV": 5.8, "5 eV": 3.3}, "plasmonic_quality_−ε1/ε2_at_633_nm": 0.46, "colour_CIELAB": {"L*": 80, "a*": -2, "b*": 3, "C*": 4}, "sunlight_absorbed_by_an_opaque_piece_percent": 43, "daylight_through_a_10_nm_film_percent": 35, "width_of_hyperbolic_range_eV": 0.0, "absorption_of_a_small_sphere_in_water_um2_per_um3": {"400 to 700 nm": 33, "700 to 1350 nm": 5.8}, "mean_interband_ε2_from_800_to_2500_nm": 30}, "structure": {"cell": {"a": 5.529, "c": 7.271}, "sites": [["Ba", "2d", "1/3", "2/3", 0.3302], ["Sr", "1a", 0, 0, 0], ["Ga", "2d", "1/3", "2/3", 0.8613]], "relaxed_in": "r²SCAN", "starting_structure": "a calculated one from the Alexandria database"}, "ground_state": {"method": "r²SCAN", "program": "dft", "energy_above_hull_meV_per_atom": 89, "magnetic_order": "antiferromagnetic", "kind_of_order_is_decided_in_this_method": false}, "notes_on_the_results": {"notes": ["In this method it is a semimetal, whose few free carriers depend on how the Fermi level is smeared. Their plasma energy comes out about 1.1 eV (1.1 across c and 1.0 along c), which is too rough to count as a value, and the plasmon gets none either.", "Up to 8 eV, the mean ε₂ of the transitions between bands has a local peak of 2.1 at 6.7 eV. It is already over 1 at 0.3 eV, the lowest energy that is looked at, so no onset is given.", "At 633 nm, depending on the polarisation, it reflects 60% across c and 54% along c, a contrast of 6 points.", "Between 0.5 and 5 eV, a small sphere of it in water absorbs with its most prominent peak at 2.86 eV, where its cross-section for each volume is 66 μm² per μm³ and ε is −3.3 + 3.7i for the polarisation that absorbs most. By 5 eV that cross-section has risen further, to 123. The sphere's plasmon needs ε₁ near −3.5 and a small ε₂.", "From 0.48 eV to 1.50 eV, ε₁ is negative for one polarisation and positive for another. But to count as hyperbolic it has to be larger in size than ε₂ in both, and no such range is 0.05 eV wide. Within that stretch it comes nearest at 0.70 eV, where ε is −11 + 41i across c and 4.9 + 15i along c.", "The remaining notes are on the crystal's structure and ground state.", "The magnetic order is undecided, since the lowest states are too close to rank with confidence. Only some starts reach its moments, and DFT often gives such a metal moments that the real one lacks, so this one's may not be real."]}, "run_times": {"this_property": ["r²SCAN single point with independent-particle optics (5 atoms, 486 k-points, 94 bands, k·p interpolation between the k-points, spin-polarised): 4.8 min on 4 vCPUs (Intel Xeon)."]}}